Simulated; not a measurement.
{"material": "amorphous Ti₀.₇Al₀.₃O₁.₈₅ on 4H-SiC", "family": "amorphous insulators on GaN and silicon carbide", "design": {"channel": "4H-SiC", "host": "Ti", "guest": "Al", "share": 0.3, "nitrogen": 0}, "what": "one cell of amorphous Ti₀.₇Al₀.₃O₁.₈₅", "formula": "Al12Ti28O74", "method": "Quenched from the melt with the learned potential PET-MAD, which also gave the vibrations, and relaxed with its cell in r²SCAN (our DFT code). The gap with vibrations is from one snapshot, so its difference from the gap at rest is noisy. A gap is at Γ. It passes over one filled level for every 20 anions, and up to as many empty ones that are spread over fewer than ten atoms. The number of empty levels that are passed over is 2 in r²SCAN, 2 in HSE06, and in dielectric-dependent PBE0 2 at rest and 0 in the snapshot. So those four gaps may not all end on the same level. With no empty level passed over in each, and the same filled ones, the gaps would be 3.21, 4.48, 5.43 and 5.09 eV. Our DFT code is version 0.2.0, and VASP is version 6.6.1, in our patched build r10. PET-MAD gives forces in two ways, as the gradient of its energy and by a quicker direct prediction, which needn't agree with it. This cell was quenched with the gradient, and the glasses in the method's own check against measurements with the direct forces. The optical permittivity is from r²SCAN in VASP.", "check_against_measurements": {"summary": "Barriers for holes were compared with 18 photoemission values from three groups, mostly of simple oxides on GaN. A change of insulator within one group's values was 0.63 eV off, against 1.03 eV for predicting no change, but among the metal oxides alone it was hardly better than predicting no change. Barriers for electrons failed the same check (1.6 eV off, no better than no change), and oxynitrides, the interface's own dipole and the other properties are unchecked.", "properties": {"barrier for holes": {"bar": "missed, with an error in a change of 0.63 eV, where 0.5 was allowed and predicting no change gives 1.03", "least_change_taken_as_resolved": "0.65 eV"}}, "failed": {"barrier for electrons": "an error in a change of 1.63 eV, against a bar of 0.50 and 1.60 for predicting no change"}}, "known_limit": "Against 12 measured cases on GaN and SiC, ten of this method's conduction edges were within about 0.8 eV, as often high as low. MgO's was about 3 eV too low, and that of an oxide of Al and Ti 1.5 eV too high. So a change in the barrier for electrons between insulators was no better than predicting none.", "caveats": ["By our own rule, a cell is partly crystallised if its cations' strongest Bragg peak is over half a perfect crystal's. Glassy ones have 0.15 to 0.4 of it, and some lie between.", "The hybrid's gaps of these glasses can miss those of real films by about 2 eV either way. Silica's is 9.9 eV against a measured 8.9 (Afanas'ev and Stesmans, 2000), and MgO's barriers on GaN are 2.3 eV for holes and 0.1 for electrons, against a measured 1.2 and 2.8 (Supardan and colleagues, 2019)."], "quench_ps": 13.8, "partly_crystallised": false, "density_g_cm3": 2.964, "optical_permittivity_zz": 3.735, "gap_ev": {"r2scan": 3.447, "hse06": 4.682, "dielectric_dependent_pbe0": 5.628, "dielectric_dependent_pbe0_with_vibrations": 5.085}, "cations": {"Al": {"anions_around": 4.25, "median_bond_angstrom": 1.785}, "Ti": {"anions_around": 4.893, "median_bond_angstrom": 1.874}}, "largest_force_left_ev_angstrom": 0.055, "structure_from_learned_potential": {"lattice_angstrom": [[11.719, 0.0, 0.0], [0.0, 11.719, 0.0], [0.0, 0.0, 11.719]], "sites_fractional": [["O", 0.5598, 0.9933, 0.5337], ["O", 0.6813, 0.1936, 0.5467], ["O", 0.1559, 0.082, 0.5157], ["O", 0.5069, 0.6246, 0.9639], ["Ti", 0.6968, 0.0459, 0.4849], ["Ti", 0.8175, 0.9764, 0.2196], ["Al", 0.1974, 0.3508, 0.7267], ["Ti", 0.8043, 0.2872, 0.6226], ["O", 0.2148, 0.3624, 0.5778], ["O", 0.0318, 0.2379, 0.3988], ["O", 0.5163, 0.7579, 0.6353], ["Ti", 0.9354, 0.8368, 0.4484], ["O", 0.7159, 0.0119, 0.3393], ["O", 0.8631, 0.6143, 0.121], ["O", 0.9787, 0.2295, 0.8676], ["Ti", 0.8213, 0.9768, 0.732], ["Al", 0.3126, 0.5496, 0.2813], ["O", 0.304, 0.5602, 0.66], ["O", 0.6948, 0.9609, 0.8403], ["Al", 0.3129, 0.181, 0.0672], ["O", 0.9371, 0.9544, 0.3575], ["Ti", 0.4074, 0.9279, 0.001], ["O", 0.3383, 0.896, 0.5129], ["Ti", 0.6015, 0.5397, 0.8882], ["O", 0.2563, 0.5135, 0.4238], ["O", 0.4485, 0.3405, 0.595], ["Ti", 0.062, 0.8902, 0.2428], ["O", 0.4814, 0.5519, 0.5137], ["O", 0.2233, 0.2723, 0.9836], ["O", 0.1489, 0.2093, 0.7065], ["O", 0.8727, 0.3636, 0.264], ["O", 0.2378, 0.2543, 0.3994], ["O", 0.9758, 0.0173, 0.7462], ["Ti", 0.1276, 0.6224, 0.4072], ["O", 0.9368, 0.8664, 0.1508], ["O", 0.9244, 0.6431, 0.8963], ["O", 0.2698, 0.6993, 0.3433], ["O", 0.2844, 0.1974, 0.2099], ["O", 0.7843, 0.1369, 0.7748], ["Ti", 0.0566, 0.8681, 0.7306], ["Ti", 0.1245, 0.2353, 0.5231], ["Ti", 0.0476, 0.2958, 0.0061], ["O", 0.4775, 0.2037, 0.4089], ["Ti", 0.8606, 0.4628, 0.3802], ["O", 0.9483, 0.2251, 0.617], ["O", 0.7975, 0.9709, 0.5771], ["O", 0.6734, 0.2277, 0.9407], ["O", 0.313, 0.0412, 0.0335], ["Ti", 0.5056, 0.7159, 0.0972], ["O", 0.8003, 0.7723, 0.3882], ["Ti", 0.5931, 0.3209, 0.0414], ["Ti", 0.1259, 0.1862, 0.2807], ["Ti", 0.4976, 0.1939, 0.5628], ["O", 0.8712, 0.1163, 0.1966], ["O", 0.629, 0.6779, 0.181], ["O", 0.3836, 0.642, 0.1729], ["O", 0.0545, 0.4402, 0.0193], ["Ti", 0.4862, 0.8517, 0.5172], ["Al", 0.0137, 0.1625, 0.7398], ["O", 0.7882, 0.3538, 0.7602], ["Ti", 0.2641, 0.008, 0.5936], ["Ti", 0.9297, 0.7138, 0.0303], ["O", 0.1801, 0.833, 0.1659], ["Al", 0.8233, 0.2569, 0.8739], ["O", 0.7891, 0.7862, 0.9694], ["O", 0.1911, 0.9413, 0.7143], ["O", 0.6952, 0.6272, 0.5273], ["Ti", 0.3444, 0.38, 0.9526], ["O", 0.8657, 0.8275, 0.7511], ["O", 0.8666, 0.299, 0.0202], ["O", 0.314, 0.8273, 0.9325], ["Ti", 0.5698, 0.6102, 0.6196], ["Al", 0.6878, 0.8937, 0.9788], ["O", 0.4355, 0.2764, 0.0596], ["O", 0.0572, 0.2406, 0.1494], ["Al", 0.1581, 0.5912, 0.6939], ["O", 0.0511, 0.771, 0.3606], ["O", 0.2799, 0.5036, 0.9998], ["O", 0.1191, 0.4681, 0.7658], ["O", 0.5517, 0.8372, 0.9963], ["Ti", 0.6155, 0.1125, 0.8424], ["Al", 0.4831, 0.3546, 0.7483], ["Ti", 0.6796, 0.6833, 0.3841], ["Al", 0.151, 0.5376, 0.0774], ["Al", 0.3036, 0.7703, 0.2178], ["Ti", 0.8267, 0.259, 0.1648], ["O", 0.1116, 0.6315, 0.5544], ["O", 0.6649, 0.4738, 0.0422], ["O", 0.668, 0.2752, 0.1664], ["O", 0.1758, 0.5345, 0.2209], ["Al", 0.8116, 0.7165, 0.8354], ["O", 0.3778, 0.1111, 0.6148], ["O", 0.547, 0.2123, 0.7391], ["Ti", 0.3679, 0.2752, 0.3207], ["O", 0.7235, 0.9684, 0.1016], ["O", 0.6908, 0.6371, 0.8037], ["O", 0.5518, 0.7761, 0.3983], ["O", 0.0138, 0.8474, 0.5843], ["O", 0.0578, 0.8674, 0.9077], ["Al", 0.728, 0.5644, 0.1552], ["O", 0.5119, 0.3928, 0.9049], ["O", 0.1401, 0.72, 0.7736], ["O", 0.3958, 0.4188, 0.2816], ["O", 0.7363, 0.5428, 0.3083], ["Ti", 0.3412, 0.4725, 0.5463], ["O", 0.1, 0.6722, 0.0304], ["O", 0.8177, 0.3967, 0.5151], ["Ti", 0.1669, 0.7699, 0.9239], ["O", 0.507, 0.0457, 0.9214], ["O", 0.5483, 0.4945, 0.7332], ["O", 0.9868, 0.543, 0.3863], ["O", 0.1183, 0.0374, 0.2638], ["O", 0.3345, 0.3524, 0.7953], ["O", 0.4138, 0.8504, 0.1496]]}, "structure_after_r2scan": {"lattice_angstrom": [[11.455, -0.107, -0.234], [-0.107, 11.78, -0.108], [-0.234, -0.108, 11.832]], "sites_fractional": [["O", 0.5548, 0.9813, 0.5287], ["O", 0.6743, 0.1864, 0.546], ["O", 0.1458, 0.0743, 0.514], ["O", 0.5031, 0.6193, 0.9564], ["Ti", 0.6916, 0.0379, 0.483], ["Ti", 0.8144, 0.978, 0.2232], ["Al", 0.1903, 0.3583, 0.7188], ["Ti", 0.7987, 0.2877, 0.614], ["O", 0.2119, 0.3657, 0.5727], ["O", 0.0305, 0.2431, 0.3953], ["O", 0.5204, 0.7585, 0.6424], ["Ti", 0.9422, 0.838, 0.4493], ["O", 0.7096, 0.0023, 0.3384], ["O", 0.8671, 0.6161, 0.1288], ["O", 0.9787, 0.2348, 0.857], ["Ti", 0.817, 0.9736, 0.7337], ["Al", 0.3165, 0.5514, 0.2845], ["O", 0.307, 0.563, 0.6626], ["O", 0.6904, 0.9558, 0.8396], ["Al", 0.3122, 0.1849, 0.0683], ["O", 0.9385, 0.9549, 0.3594], ["Ti", 0.4088, 0.9292, 0.0095], ["O", 0.3298, 0.8833, 0.5151], ["Ti", 0.6023, 0.5362, 0.8894], ["O", 0.2559, 0.5175, 0.4257], ["O", 0.4461, 0.3388, 0.5938], ["Ti", 0.0647, 0.8965, 0.248], ["O", 0.4893, 0.5527, 0.5233], ["O", 0.22, 0.2703, 0.9805], ["O", 0.1449, 0.215, 0.6971], ["O", 0.8739, 0.3767, 0.2554], ["O", 0.2431, 0.2459, 0.4024], ["O", 0.9755, 0.0187, 0.7495], ["Ti", 0.1318, 0.629, 0.408], ["O", 0.937, 0.8663, 0.1529], ["O", 0.9267, 0.6455, 0.9041], ["O", 0.2799, 0.6981, 0.3438], ["O", 0.2773, 0.2175, 0.2048], ["O", 0.7789, 0.1298, 0.7749], ["Ti", 0.0599, 0.8736, 0.7356], ["Ti", 0.1289, 0.2307, 0.5186], ["Ti", 0.0447, 0.2985, 0.9989], ["O", 0.4809, 0.202, 0.4057], ["Ti", 0.8599, 0.4644, 0.3786], ["O", 0.9359, 0.216, 0.6106], ["O", 0.7936, 0.9678, 0.5783], ["O", 0.6708, 0.2244, 0.9334], ["O", 0.3178, 0.0431, 0.0479], ["Ti", 0.5029, 0.714, 0.0894], ["O", 0.8029, 0.7673, 0.3984], ["Ti", 0.5995, 0.3174, 0.0395], ["Ti", 0.1219, 0.1957, 0.2766], ["Ti", 0.4948, 0.1944, 0.5607], ["O", 0.8718, 0.1182, 0.2119], ["O", 0.6317, 0.6798, 0.1662], ["O", 0.3829, 0.6419, 0.1711], ["O", 0.0531, 0.4424, 0.0095], ["Ti", 0.4806, 0.8389, 0.519], ["Al", 0.0102, 0.1629, 0.7325], ["O", 0.782, 0.3488, 0.753], ["Ti", 0.2582, 0.9998, 0.5897], ["Ti", 0.9306, 0.7158, 0.0398], ["O", 0.1863, 0.8406, 0.1808], ["Al", 0.8191, 0.2542, 0.8654], ["O", 0.7903, 0.7867, 0.9704], ["O", 0.1971, 0.9489, 0.7205], ["O", 0.7071, 0.6278, 0.5455], ["Ti", 0.3444, 0.3784, 0.949], ["O", 0.867, 0.8261, 0.7533], ["O", 0.8666, 0.293, 0.0114], ["O", 0.3127, 0.823, 0.9428], ["Ti", 0.5799, 0.6136, 0.6357], ["Al", 0.6876, 0.8929, 0.9769], ["O", 0.4377, 0.2788, 0.0581], ["O", 0.042, 0.2496, 0.1465], ["Al", 0.1587, 0.597, 0.6896], ["O", 0.0589, 0.7772, 0.3633], ["O", 0.2813, 0.5011, 0.9964], ["O", 0.1116, 0.4747, 0.7531], ["O", 0.549, 0.8359, 0.9931], ["Ti", 0.6091, 0.1065, 0.8388], ["Al", 0.48, 0.3506, 0.748], ["Ti", 0.6798, 0.6754, 0.4037], ["Al", 0.1546, 0.5374, 0.0756], ["Al", 0.3125, 0.7711, 0.2216], ["Ti", 0.8466, 0.2587, 0.1609], ["O", 0.1167, 0.6436, 0.5525], ["O", 0.6678, 0.4725, 0.0442], ["O", 0.6819, 0.2687, 0.1581], ["O", 0.1791, 0.5259, 0.2176], ["Al", 0.814, 0.7179, 0.8376], ["O", 0.373, 0.1071, 0.6029], ["O", 0.5397, 0.2084, 0.7366], ["Ti", 0.3712, 0.2798, 0.3235], ["O", 0.724, 0.9728, 0.098], ["O", 0.689, 0.6361, 0.8004], ["O", 0.5486, 0.7637, 0.4023], ["O", 0.0178, 0.853, 0.5878], ["O", 0.0629, 0.8698, 0.9091], ["Al", 0.7287, 0.5657, 0.159], ["O", 0.514, 0.3883, 0.9028], ["O", 0.1385, 0.723, 0.7719], ["O", 0.4039, 0.4245, 0.2968], ["O", 0.7298, 0.5456, 0.3118], ["Ti", 0.3443, 0.4771, 0.5484], ["O", 0.1056, 0.6751, 0.0397], ["O", 0.8157, 0.3942, 0.5068], ["Ti", 0.1639, 0.7641, 0.9247], ["O", 0.502, 0.0436, 0.9205], ["O", 0.545, 0.4909, 0.7367], ["O", 0.987, 0.5493, 0.3866], ["O", 0.1169, 0.0483, 0.2601], ["O", 0.3294, 0.3535, 0.7925], ["O", 0.4229, 0.8506, 0.1537]]}, "run_times": ["r²SCAN and HSE06 on the channel's crystal in our DFT code (8 atoms): 8 s on 16 vCPUs (Intel Xeon).", "melt and quench of the insulator on the channel with PET-MAD, 10 runs (277 atoms): 610 to 2,053 s each on 16 vCPUs (AMD EPYC, Intel Xeon).", "r²SCAN relaxation of the stack in our DFT code, 10 runs (373 atoms): 211 to 459 s each on 16 vCPUs (AMD EPYC, Intel Xeon).", "melt, quench and vibrations of the glass with PET-MAD, on its energy's gradient, 6 runs (114 atoms): 4,438 to 4,756 s each on 4 vCPUs (AMD EPYC).", "r²SCAN relaxation of the glass in our DFT code, 6 runs (114 atoms): 216 to 550 s each on 16 vCPUs (AMD EPYC, Intel Xeon).", "levels of the glass in our DFT code, once with HSE06 and twice with dielectric-dependent PBE0, 6 runs (114 atoms): 362 to 529 s each on 16 vCPUs (AMD EPYC, Intel Xeon)."]}